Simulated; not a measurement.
{"formula": "Li2ZnBr4", "space_group": "Pnma", "property": "spin–orbit splittings at the band edges", "method": {"name": "r²SCAN with spin–orbit coupling", "program": "dft", "known_error": "In our tests on 11 semiconductors with no atom heavier than tellurium, r²SCAN's split-off energies were typically 5% under the measured ones (in Carrier and Wei, arXiv:cond-mat/0403409), while its gaps are usually too narrow, and its spin splittings have had only one test against measurement (Sakano et al., arXiv:1205.3005)."}, "notes": ["The bands, and so the gap, were made self-consistent with spin–orbit coupling, with no atom moved.", "The crystal has an inversion, which with time reversal keeps every level twofold, so no band's spins are split.", "The remaining notes are on the crystal's structure and ground state.", "The gap of a halide in r²SCAN is typically 25 to 35% too narrow, by our tests."], "caution": "Some of these results are doubtful; see the notes after them.", "values": {"r²SCAN_gap_without_the_coupling_eV": 4.52, "r²SCAN_gap_with_the_coupling_eV": 4.36, "valence_top_at": "Γ", "conduction_bottom_at": "Γ", "valence_spin_splitting_meV": 0, "valence_spin_splitting_coefficient_α_eV_Å": 0, "conduction_spin_splitting_meV": 0, "conduction_spin_splitting_coefficient_α_eV_Å": 0}, "structure": {"cell": {"a": 13.609, "b": 7.878, "c": 6.465}, "sites": [["Li", "4a", 0, 0, 0], ["Li", "4c", 0.2335, 0.25, 0.5017], ["Zn", "4c", 0.4127, 0.25, 0.0909], ["Br", "4c", 0.0749, 0.25, 0.2505], ["Br", "4c", 0.4109, 0.25, 0.7228], ["Br", "8d", 0.1662, 0.5076, 0.7515]], "relaxed_in": "r²SCAN", "starting_structure": "a measured one from the Crystallography Open Database"}, "ground_state": {"method": "r²SCAN", "program": "dft", "energy_above_hull_meV_per_atom": 3, "magnetic_order": "none"}, "notes_on_the_results": {"notes": ["Without the coupling, the valence edge at Γ has three levels within 92 meV. With it, the second pair of levels there lies 56 meV lower than the first, and the third 204 meV lower. The closest fit to one threefold level has a split-off energy of 160 meV. That doesn't count as a value, since without the coupling another level lies only 30 meV beyond them, and may be among those pairs.", "Without the coupling, the conduction edge isn't a threefold level that lies clear of the other bands, so it gets no split-off energy."]}, "run_times": {"this_property": ["r²SCAN+SOC single point with band energies (28 atoms, 18 k-points, with a search for the band edges over many further k-points): 22 s on 16 vCPUs (AMD EPYC)."]}}